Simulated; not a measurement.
{"formula": "Sb2Se3", "space_group": "Pnma", "property": "a dopant's or impurity's charge states, levels and formation energy", "of": {"defect": "Sn on Se's site", "site": ["Se", "4c", 0.3721, 0.25, 0.5542]}, "series": ["Guests on Se's site in Sb2Se3 (Pnma)", "Sn on Se's site in different crystals"], "results": {"r²SCAN+rVV10": {"method": {"name": "r²SCAN+rVV10 supercell at one k-point, searched from several starting structures in PBEsol, corrected for its size, and set against HSE06's band edges, with the energies of the states that are stable or nearly so from a larger supercell of 120 atoms at four k-points", "program": "VASP 6.6.1 for the supercells and the alignment of the band edges, and our DFT code for the host's permittivities, gap in HSE06 and competing phases, with our own scripts for the search, the relaxations and the size correction", "known_error": "As it's run here, against 16 measured levels of s and p elements on a site (12 in Si or Ge), this method was 0.09 eV off on average, or 7% of the gap (34% at worst), where guessing mid-gap is 31% off. That passed our mark. It gave no value for 2 more. The tests of the method as it's run here weren't blind: the calculation, and our rules for which values count, were refined after results on those cases had been seen, though nothing was fitted to them. Formation energies were checked only for 8 interstitial 3d metals in Si, and were 0.43 eV (16%) from measured ones on average, and mostly too low.", "formation_energies": "They are VASP's, all lowered by 0.01 eV, which is our DFT code's difference from it on single points at a charge of 0, each with its own elements. That is because VASP's PAW files here are lighter."}, "values": {"host_band_gap_in_HSE06_eV": 1.41, "stable_charges": [4, 2, 0, -2], "further_charges_may_be_stable": true, "transition_levels": [{"charges": "+4/+2", "above_valence_band_eV": 0.59, "below_conduction_band_eV": 0.83}, {"charges": "+2/0", "above_valence_band_eV": 0.59}, {"charges": "0/-2", "above_valence_band_eV": 1.11, "below_conduction_band_eV": 0.3}], "formation_energy_with_fermi_level_at_valence_band_top_eV": {"+4": -1.05, "+3": -0.24, "+2": 0.12, "+1": 0.95, "0": 1.31, "-1": 2.52, "-2": 3.53}, "formation_energy_with_fermi_level_in_mid_gap_eV": 1.31, "growth_for_these_energies": {"favours_the_defect": "most", "chemical_potentials_from_elements_at_0_K_eV": {"Sn": -0.47, "Se": -0.48}, "in_equilibrium_with": ["elemental Sb", "solid SnSe from the Materials Project"]}, "capture_of_a_carrier": {"check_of_the_relaxation_energy": {"method": "r²SCAN+rVV10 in VASP, on its own structures, corrected for each cell's size", "in_the_first_supercell_at_one_k_point_eV": 0.42, "in_120_atoms_with_four_k_points_eV": 0.35, "note": "If the defect's level is nearly degenerate, those four can hide a real Jahn–Teller distortion, and that cell's value may itself be too low."}, "charge_before": 3, "captures": "hole", "zero_phonon_line_eV": 0.81, "relaxation_energy_eV": 0.42, "mean_phonon_energy_meV": 14, "huang_rhys_factor": 31.1, "classical_barrier_to_nonradiative_capture_eV": 0.09, "emission_peak_if_radiative_eV": 0.38, "emission_width_at_300_K_eV": 0.35}}, "bader_charges": {"method": "Bader's partition of r²SCAN+rVV10's density in our DFT code, on VASP's structures and spins, in units of e. They are usually much smaller than formal charges.", "by_the_cell's_charge": {"+4": {"guest": 0.87, "atom_that_it_replaces": -0.68, "nearest_neighbours": [{"element": "Se", "count": 3, "mean_charge": -0.68, "in_the_perfect_crystal": -0.66}]}, "+2": {"guest": 0.67, "atom_that_it_replaces": -0.68, "nearest_neighbours": [{"element": "Sb", "count": 1, "mean_charge": 0.56, "in_the_perfect_crystal": 1.01}, {"element": "Se", "count": 2, "mean_charge": -0.7, "in_the_perfect_crystal": -0.66}]}, "0": {"guest": 0.39, "atom_that_it_replaces": -0.68, "nearest_neighbours": [{"element": "Sb", "count": 3, "mean_charge": 0.7, "in_the_perfect_crystal": 1.01}, {"element": "Se", "count": 2, "mean_charge": -0.71, "in_the_perfect_crystal": -0.67}]}, "−2": {"guest": 0.05, "atom_that_it_replaces": -0.68, "nearest_neighbours": [{"element": "Sb", "count": 5, "mean_charge": 0.74, "in_the_perfect_crystal": 1.01}, {"element": "Se", "count": 1, "mean_charge": -0.67, "in_the_perfect_crystal": -0.64}]}}}, "second_code": {"method": "Our DFT code repeated the stable states in r²SCAN+rVV10 as single points on VASP's structures and spins, with its own PAW files and its own energies of the elements. It then searched each for a lower electronic state, with the spin free and the atoms held. The structures, the band edges, any change in a larger supercell and any hydrogen-like estimate are taken from the first calculation, so those aren't checked.", "levels_above_valence_band": {"(+4/+2)": {"VASP_eV": 0.59, "dft_eV": 0.6, "difference_as_percent_of_the_gap": 1.3}, "(+2/0)": {"VASP_eV": 0.59, "dft_eV": 0.6, "difference_as_percent_of_the_gap": 0.4}, "(0/−2)": {"VASP_eV": 1.11, "dft_eV": 1.12, "difference_as_percent_of_the_gap": 1.1}}, "formation_energy_from_the_elements_in_mid_gap": {"VASP_eV": 1.32, "dft_eV": 1.31, "difference_as_percent": -0.4}, "search_by_charge": {"+4": "It found no state more than 0.05 eV lower.", "+2": "It found no state more than 0.05 eV lower.", "0": "It found no state more than 0.05 eV lower.", "−2": "It found no state more than 0.05 eV lower."}}, "g0w0": {"method": "Our DFT code ran G₀W₀ from r²SCAN, without spin–orbit coupling, on the host's own cell, with a k-mesh of 4×2×2, and on the defect's closed shells, with the supercell's 60 sites and one k-point. A closed shell's quasiparticle gives the level with the atoms held, and our own code corrects that for the cell's size, taking its charge as a point. VASP's energy of the relaxation that follows is added where an electron leaves, and subtracted where one arrives. A level that takes several electrons at once is the mean of its steps. These levels weren't converged in the cell's size or checked against measurements, and a d or f level can depend strongly on the functional from which G₀W₀ starts.", "host's_gap_eV": 1.41, "levels": {"(+4/+2)": {"r²SCAN+rVV10's_level_as_percent_of_HSE06's_gap": 42, "G₀W₀'s_level_above_its_valence_band_eV": 0.54, "as_percent_of_its_gap": 38, "steps": [{"from_charge": 4, "to_charge": 3, "G₀W₀'s_level_with_the_atoms_held_eV": 1.2, "r²SCAN+rVV10's_relaxation_energy_eV": 0.22, "change_in_a_larger_supercell_eV": -0.15}, {"from_charge": 2, "to_charge": 3, "G₀W₀'s_level_with_the_atoms_held_eV": 0.03, "r²SCAN+rVV10's_relaxation_energy_eV": 0.27, "change_in_a_larger_supercell_eV": -0.04}]}}}}, "HSE06": {"method": {"name": "HSE06 supercell at one k-point, with the atoms relaxed from where r²SCAN+rVV10 left them after a search in PBEsol, and corrected for its size, with r²SCAN+rVV10's changes of energy in a larger supercell of 120 atoms at four k-points", "program": "Our DFT code, after the semilocal runs in VASP 6.6.1, with our own scripts for the search, the relaxations and the size correction", "known_error": "As it's run here, against 18 measured levels of s and p elements on a site (13 in Si or Ge), this method was 0.08 eV off on average, or 9% of the gap (36% at worst), and mostly too high, where guessing mid-gap is 32% off. That passed our mark. The tests of the method as it's run here weren't blind: the calculation, and our rules for which values count, were refined after results on those cases had been seen, though nothing was fitted to them."}, "values": {"host_band_gap_eV": 1.44, "stable_charges": [4, 0, -2], "further_charges_may_be_stable": true, "transition_levels": [{"charges": "+4/0", "above_valence_band_eV": 0.64, "below_conduction_band_eV": 0.81}, {"charges": "0/-2", "above_valence_band_eV": 1.17, "below_conduction_band_eV": 0.27}]}}, "DD-RSH-CAM": {"method": {"name": "DD-RSH-CAM supercell at one k-point, with the atoms relaxed from where r²SCAN+rVV10 left them after a search in PBEsol, and corrected for its size, with r²SCAN+rVV10's changes of energy in a larger supercell of 120 atoms at four k-points", "program": "Our DFT code, after the semilocal runs in VASP 6.6.1, with our own scripts for the search, the relaxations and the size correction", "known_error": "As it's run here, against 16 measured levels of s and p elements on a site (13 in Si or Ge), this method was 0.10 eV off on average, or 10% of the gap (42% at worst), and mostly too high, where guessing mid-gap is 31% off. That passed our mark. It gave no value for 2 more. The tests of the method as it's run here weren't blind: the calculation, and our rules for which values count, were refined after results on those cases had been seen, though nothing was fitted to them."}, "values": {"host_band_gap_eV": 1.37, "stable_charges": [4, 0, -2], "further_charges_may_be_stable": true, "transition_levels": [{"charges": "+4/0", "above_valence_band_eV": 0.59, "below_conduction_band_eV": 0.78}, {"charges": "0/-2", "above_valence_band_eV": 1.13, "below_conduction_band_eV": 0.24}]}}}, "formation_energy_from_the_elements_in_mid_gap": {"about": "The guest comes from its element at 0 K, and any atom that it replaces returns to its own, so no compound limits their chemical potentials. The Fermi level is in the middle of HSE06's gap, and each method has its own lowest charge there. The elements have r²SCAN's structures and magnetic orders in each method, but for weak moments and moves worth under 0.05 eV, and any change that r²SCAN found in a larger supercell is added in each. Unless it's noted otherwise, the r²SCAN and rev-vdW-DF2 values are VASP's, shifted by our DFT code's difference from it on single points in r²SCAN. The HSE06 value comes from the same code and supercells as its levels, with no dispersion forces. The rev-vdW-DF2 value comes from single points in VASP on r²SCAN's structures and spins, at each charge within 0.5 eV of the lowest in r²SCAN. HSE06's and rev-vdW-DF2's formation energies haven't been checked against measurements.", "r²SCAN+rVV10": {"program": "VASP, shifted towards our DFT code", "charge": 0, "energy_eV": 1.31}, "HSE06": {"program": "our DFT code", "charge": 0, "energy_eV": 1.29, "by_charge_with_fermi_level_at_valence_band_top_eV": {"+4": -1.25, "0": 1.29, "−2": 3.63}}, "rev-vdW-DF2": {"program": "VASP, shifted towards our DFT code", "charge": 0, "energy_eV": 1.16}, "agreement": {"on_the_sign": "they agree", "spread_eV": 0.15, "spread_as_percent_of_the_mean_size": 12}}, "explaining_quantities": {"about": "These are for the first supercell, and the charges that came out stable, except those whose energy is only an estimate. Each functional relaxes from the last one's structure, and stops once it's predicted to gain under 8 meV more (16 in r²SCAN, after its first step), so distances may be a few hundredths of an Å off its own minimum, or still the last one's. One k-point can split bonds that should be equal, by as much as 6% for a soft centre in a narrow gap, and so a splitting of that size doesn't show a real distortion. A guest's move off its site may be false too. Orbitals are Kohn–Sham ones at the supercell's one k-point, which misses the band edges, and count from that functional's own valence-band top with no correction for the cell's charge, so they aren't transition levels. The nearest atoms needn't all be bonded.", "host_band_edges_on_r²SCAN+rVV10's_structure_with_the_mean_potentials_aligned": {"r²SCAN+rVV10": {"valence_band_top_eV": 0.0, "conduction_band_bottom_eV": 1.09}, "HSE06": {"valence_band_top_eV": -0.21, "conduction_band_bottom_eV": 1.21}}, "host_static_permittivity_in_r²SCAN_principal_values": [12.8, 101.4, 108.6], "r²SCAN+rVV10": {"moments_and_shares": "within VASP's atomic spheres", "nearest_atoms_of_the_replaced_atom_Å": {"Sb": [2.68, 2.69, 3.23]}, "by_charge": {"+4": {"nearest_atoms_Å": {"Se": [2.69, 2.76, 2.78], "Sb": [3.29, 3.35]}, "guest_off_its_site_Å": 1.57, "largest_move_of_a_host_atom_Å": 0.43, "the_cell's_moment_μB": 0, "highest_filled_orbital": {"eV": -0.04, "percent_on_the_guest": 0}, "lowest_empty_orbital": {"eV": 0.89, "percent_on_the_guest": 13}}, "+2": {"nearest_atoms_Å": {"Se": [2.64, 2.83], "Sb": [2.89]}, "guest_off_its_site_Å": 1.58, "largest_move_of_a_host_atom_Å": 1.75, "the_cell's_moment_μB": 0, "highest_filled_orbital": {"eV": 0.02, "percent_on_the_guest": 11}, "lowest_empty_orbital": {"eV": 1.02, "percent_on_the_guest": 10}}, "0": {"nearest_atoms_Å": {"Se": [2.82, 3.4, 3.47], "Sb": [2.84, 2.95, 3.24]}, "guest_off_its_site_Å": 0.73, "largest_move_of_a_host_atom_Å": 0.57, "the_cell's_moment_μB": 0, "highest_filled_orbital": {"eV": 0.22, "percent_on_the_guest": 19}, "lowest_empty_orbital": {"eV": 1.29, "percent_on_the_guest": 9}}, "-2": {"nearest_atoms_Å": {"Sb": [2.87, 2.88, 2.96, 3.24, 3.32], "Se": [3.37]}, "largest_move_of_a_host_atom_Å": 0.3, "the_cell's_moment_μB": 0, "highest_filled_orbital": {"eV": 0.53, "percent_on_the_guest": 22}, "lowest_empty_orbital": {"eV": 1.29, "percent_on_the_guest": 0}}}}, "HSE06": {"moments_and_shares": "Hirshfeld's and Voronoi's, in our DFT code", "nearest_atoms_of_the_replaced_atom_Å": {"Sb": [2.66, 2.67, 3.27]}, "by_charge": {"+4": {"nearest_atoms_Å": {"Se": [2.66, 2.77, 2.78], "Sb": [3.29]}, "guest_off_its_site_Å": 1.59, "largest_move_of_a_host_atom_Å": 0.45, "the_cell's_moment_μB": 0, "highest_filled_orbital": {"eV": -0.02, "percent_on_the_guest": 0}, "lowest_empty_orbital": {"eV": 1.36, "percent_on_the_guest": 11}}, "0": {"nearest_atoms_Å": {"Se": [2.78, 3.43], "Sb": [2.84, 2.94, 3.27]}, "guest_off_its_site_Å": 0.7, "largest_move_of_a_host_atom_Å": 0.67, "the_cell's_moment_μB": 0, "highest_filled_orbital": {"eV": 0.31, "percent_on_the_guest": 19}, "lowest_empty_orbital": {"eV": 1.75, "percent_on_the_guest": 7}}, "-2": {"nearest_atoms_Å": {"Sb": [2.86, 2.87, 2.94, 3.27, 3.35], "Se": [3.37]}, "largest_move_of_a_host_atom_Å": 0.38, "the_cell's_moment_μB": 0, "highest_filled_orbital": {"eV": 0.55, "percent_on_the_guest": 20}, "lowest_empty_orbital": {"eV": 1.78, "percent_on_the_guest": 0}}}}, "DD-RSH-CAM": {"moments_and_shares": "Hirshfeld's and Voronoi's, in our DFT code", "nearest_atoms_of_the_replaced_atom_Å": {"Sb": [2.67, 2.67, 3.26]}, "by_charge": {"+4": {"nearest_atoms_Å": {"Se": [2.68, 2.77, 2.79], "Sb": [3.29, 3.34]}, "guest_off_its_site_Å": 1.59, "largest_move_of_a_host_atom_Å": 0.44, "the_cell's_moment_μB": 0, "highest_filled_orbital": {"eV": -0.04, "percent_on_the_guest": 0}, "lowest_empty_orbital": {"eV": 1.26, "percent_on_the_guest": 11}}, "0": {"nearest_atoms_Å": {"Se": [2.81, 3.4, 3.49], "Sb": [2.86, 2.96, 3.27]}, "guest_off_its_site_Å": 0.72, "largest_move_of_a_host_atom_Å": 0.62, "the_cell's_moment_μB": 0, "highest_filled_orbital": {"eV": 0.28, "percent_on_the_guest": 18}, "lowest_empty_orbital": {"eV": 1.65, "percent_on_the_guest": 8}}, "-2": {"nearest_atoms_Å": {"Sb": [2.88, 2.89, 2.97, 3.27, 3.34], "Se": [3.36]}, "guest_off_its_site_Å": 0.27, "largest_move_of_a_host_atom_Å": 0.34, "the_cell's_moment_μB": 0, "highest_filled_orbital": {"eV": 0.58, "percent_on_the_guest": 21}, "lowest_empty_orbital": {"eV": 1.67, "percent_on_the_guest": 0}}}}}, "structure": {"host": {"relaxed_in": "r²SCAN+rVV10", "relaxed_by": "our DFT code", "cell": {"a": 12.011, "b": 3.989, "c": 11.609}, "sites": [["Sb", "4c", 0.0304, 0.25, 0.171], ["Sb", "4c", 0.3552, 0.25, 0.9615], ["Se", "4c", 0.0531, 0.25, 0.6286], ["Se", "4c", 0.2104, 0.25, 0.3061], ["Se", "4c", 0.3721, 0.25, 0.5542]], "starting_structure": "a measured one from the Crystallography Open Database"}, "defect_in_r²SCAN+rVV10": {"supercell_vectors_Å": [[0.0, 0.0, -11.609], [0.0, -11.966, 0.0], [-12.011, 0.0, 0.0]], "the_16_nearest_atoms_from_the_guest_by_charge_Å": {"+4": [["Se", -2.67, 0.1, 0.25], ["Se", 0.27, -1.91, 1.98], ["Se", 0.28, 1.94, 1.97], ["Sb", -1.44, -2.03, -2.15], ["Sb", -1.46, 2.15, -2.11], ["Sb", 2.64, -2.19, 0.78], ["Sb", 2.65, 2.19, 0.77], ["Se", -0.59, 0.06, -3.81], ["Sb", 1.15, 0.02, 4.05], ["Se", 1.39, 3.95, -0.85], ["Se", 1.39, -3.95, -0.85], ["Se", 3.51, 0.02, 2.88], ["Se", -2.54, -3.89, -0.04], ["Sb", -3.58, -1.91, 2.33], ["Se", -2.54, 4.04, -0.05], ["Sb", -3.57, 2.12, 2.35]], "+2": [["Se", -1.31, -0.71, 2.18], ["Se", -0.09, -2.68, -0.91], ["Sb", 2.42, -1.57, 0.17], ["Sb", -2.9, -0.58, -1.85], ["Sb", 0.96, 3.39, 0.76], ["Se", 1.93, 1.23, 2.87], ["Se", 3.01, -0.76, -2.36], ["Se", -1.29, 3.19, 2.07], ["Sb", -0.44, 1.23, 3.99], ["Sb", 1.67, 1.37, -3.66], ["Se", -4.02, 1.41, 0.06], ["Se", -2.05, 1.4, -3.63], ["Se", 1.95, -2.77, 2.87], ["Se", -3.93, -2.56, 0.09], ["Se", 2.83, 3.21, -2.1], ["Sb", 1.68, -2.78, -3.51]], "0": [["Se", -0.47, -1.47, 2.36], ["Sb", 2.01, -1.95, 0.5], ["Sb", 1.73, 2.22, 0.88], ["Sb", -2.28, -1.71, -1.54], ["Se", -3.36, 0.29, 0.36], ["Se", -0.43, 2.33, 2.53], ["Sb", -2.26, 2.26, -1.52], ["Se", -1.45, 0.27, -3.3], ["Se", 0.47, -3.87, -0.44], ["Sb", 2.38, 0.33, -3.28], ["Se", 0.46, 4.18, -0.43], ["Sb", 0.31, 0.29, 4.24], ["Se", 3.56, -1.7, -1.73], ["Se", 2.76, 0.33, 3.32], ["Se", 3.47, 2.27, -1.69], ["Se", -3.35, -3.69, 0.44]], "-2": [["Sb", 1.38, -2.07, 1.43], ["Sb", 1.4, 2.03, 1.48], ["Sb", 1.94, 0.05, -2.24], ["Sb", -2.47, 1.89, -0.92], ["Sb", -2.51, -1.95, -0.96], ["Se", -1.87, -0.01, -2.81], ["Se", -3.58, 0.0, 0.89], ["Se", -0.76, -2.0, 3.14], ["Se", -0.73, 2.01, 3.17], ["Se", 3.27, -1.94, -1.02], ["Se", 3.28, 2.04, -1.02], ["Se", 0.17, 4.01, 0.19], ["Se", 0.16, -4.08, 0.17], ["Se", 2.45, 0.01, 3.91], ["Sb", 0.06, -0.03, 4.92], ["Sb", 2.16, -3.97, -2.44]]}}}, "notes": {"on all the methods": ["Charges from +4 to −2 were calculated, in a supercell of 60 atoms whose images lie 11.6 Å apart. There, at one mean-value k-point, away from Γ, VASP relaxed 219 defect structures with PBEsol, and then, with r²SCAN+rVV10, the best at each charge that the defect held. A relaxation stops, often at its first step in the second functional, once it is predicted to gain under 4 meV more in the first or 8 meV in the second (16 after its first step), and that gain is counted. One that runs out of steps may have up to 50 meV left. The size correction (after Kumagai and Oba) uses a static permittivity of 13 to 109 by axis. Of the structures in PBEsol, 76 began from random distortions on the reported site, at charges of +4, +3, +2, +1, 0, −1 and −2, and two of these came to no usable end. Where PBEsol left other forms near the best there, the lowest few were relaxed in r²SCAN+rVV10 too. Last, 13 in PBEsol began from the best structure of a nearby charge. That stage, with its finds carried to nearby charges, lowered the first supercell's own state by 0.05 eV at +2. Since the first supercell's size can decide between close structures, five more of them, at charges of +4, 0 and −2, were relaxed in r²SCAN+rVV10 in a larger one too. No clearly lower state came of that. Each of three sites of Se had its own search through the charges. The numbers here are for the site Se3, on which the defect costs least in r²SCAN+rVV10, to within 0.05 eV, at a charge of 0.", "The levels on the other sites are only for information, and are from r²SCAN+rVV10's energies in the first supercell, counted from HSE06's valence-band top. On Se1 it costs 0.32 eV less in mid-gap, and has (+4/+3) at 0.82 eV; (+3/−2) at 0.88 eV. On Se2 it costs 0.37 eV less in mid-gap, and has (+4/0) at 0.88 eV; (0/−2) at 0.90 eV.", "No charge more positive than +4 was calculated, though it may reach one, so a level may be missing, and the formation energy too high.", "Only the nearest neighbours are listed, so longer bonds may be left out.", "An element's sites are numbered in the order in which the structure lists them.", "Every value leaves out spin–orbit coupling, which in r²SCAN+rVV10 narrows the host's gap by 0.09 eV (8%).", "The host was relaxed with its symmetry kept. On a coarser k-mesh that both codes took, VASP's gap with the supercell's PAW files differs from our DFT code's in HSE06 by −0.030 eV (−2.1%), and in DD-RSH-CAM by −0.054 eV (−4.0%). The conduction-band bottom is set by our DFT code's gap, so depths below it from VASP's cells would change by as much against VASP's own.", "DD-RSH-CAM's share of exact exchange comes from the electronic permittivity in r²SCAN, and wasn't made self-consistent. Fitted to the screening in the random-phase approximation on r²SCAN's bands, its inverse range is 1.19 Å⁻¹.", "The search can still miss a lower structure. In 91 settled defects of a random sample, twelve further random starting structures at each charge that they held lowered the least energy at some Fermi level by over 0.1 eV in 11, in r²SCAN's first supercell. The median of those falls was 0.4 eV (17% of the gap), and the largest 1.9 eV. Counting unstable charges too, 27 of 424 states fell by over 0.1 eV. This record's values include no such further random structures.", "At a charge of +2, the stage with random starts replaced the search's earlier state, for a gain of under 0.5 eV. That earlier state didn't go on to any larger supercell or hybrid, where it could be the lower. ", "To scale any error here, 0.1 eV is 7.1% of this crystal's gap in HSE06. The tests and other runs of ours that the methods' notes cite mostly used earlier builds of the programs."], "on r²SCAN+rVV10": ["Aligned by the mean electrostatic potential, HSE06's valence-band top lies 0.21 eV below r²SCAN+rVV10's, and its conduction-band bottom 0.12 eV above r²SCAN+rVV10's, whose gap is 1.09 eV with the supercell's settings. Unless it is said below, a deep level stays put while those edges move, so its depth changes by that edge's shift.", "With r²SCAN+rVV10, VASP also relaxed the states that are stable or nearly so in a larger supercell, of 120 atoms whose images lie 16.7 Å apart, and corrected them likewise. That changed their energies by +0.24 eV at +4, +0.08 eV at +3, +0.04 eV at +2, −0.08 eV at +1, −0.10 eV at 0, 0.00 eV at −1 and +0.10 eV at −2. In that cell they and the perfect crystal were last relaxed with four k-points in place of one, which by itself changed their energies by up to 0.01 eV, except that a state with a trapped or a widely spread carrier kept one, and takes that change from a state without it. The results include those changes, while the structures and the relaxation that follows a capture are the first cell's. Any other charge takes the change of the nearest one that was repeated. Counting from the valence-band top, the first cell alone gave (+4/0) at 0.67 eV; (0/−2) at 1.01 eV.", "The level (+4/+2) takes more than one electron at once (negative U), and there the charge +3 lies 0.22 eV higher. The level (+2/0) takes more than one electron at once (negative U), and there the charge +1 lies 0.24 eV higher. The level (0/−2) takes more than one electron at once (negative U), and there the charge −1 lies 0.10 eV higher.", "At a charge of −2, it has 5 Sb at 2.87 to 3.32 Å and 1 Se at 3.37 Å, where Se had 3 Sb at 2.68 to 3.23 Å and 1 Se at 3.47 Å, and lies 0.3 Å off the site. At a charge of 0, it has 2 Se at 2.82 to 3.40 Å and 3 Sb at 2.84 to 3.24 Å, where Se had 3 Sb at 2.68 to 3.23 Å (of which 1 Sb is now 4.07 Å away), and lies 0.7 Å off the site. At a charge of +2, it has 2 Se at 2.64 to 2.83 Å and 1 Sb at 2.89 Å, where Se had 3 Sb at 2.68 to 3.23 Å (of which 2 Sb are now 3.60 to 4.25 Å away), and lies 1.6 Å off the site, and one Sb atom has moved 1.8 Å away from the defect's site. At a charge of +4, it has 3 Se at 2.69 to 2.78 Å, where Se had 3 Sb at 2.68 to 3.23 Å (of which 3 Sb are now 3.51 to 4.83 Å away), and lies 1.6 Å off the site.", "At a charge of +3 the defect can capture a hole from the valence-band top, which frees 0.81 eV. The atoms then move, by 4.1 amu^½ Å in mass-weighted distance, and give 0.42 eV to phonons, so the emission peaks at 0.38 eV. Of that relaxation, 0.13 eV is the correction for the cell's size, mostly for the ions' polarisation beyond it. The motion and its forces are only those within the cell. By the forces that set off that motion, the phonons' mean energy is 14 meV, and so the Huang–Rhys factor is 31. That makes the band 0.18 eV wide at half its height in the cold, and 0.35 eV at 300 K. The two states' parabolas cross 0.09 eV up, which is the classical barrier to capture without light. Any error in HSE06's gap passes into these energies. This capture is at the level (+4/+3), 0.81 eV above the valence-band top and 0.60 eV below the conduction-band bottom. That isn't among the levels above, since the state at a charge of +3 misses being stable by 0.22 eV where it comes nearest. In that state, with one unpaired electron and 56% of the atoms' spin on one Sn, two Sb and one Se, it has 3 Se at 2.74 to 2.85 Å and 2 Sb at 3.29 to 3.35 Å, where Se had 3 Sb at 2.68 to 3.23 Å (of which 2 Sb are now 3.37 to 4.75 Å away), and lies 1.5 Å off the site. Stiff modes rule the phonons' mean energy, so the Huang–Rhys factor is a lower bound. In our tests of an earlier version of this method in GaN, emission peaks were 0.15 to 0.9 eV too low, or 4 to 26% of its gap.", "At a charge of +4 at least one starting structure didn't settle, or moved atoms too far out for this cell, and is left out. No sure result came of the search for a distortion that traps a hole at a charge of −2, so a lower state at a charge of −1 may have been missed.", "With the Fermi level less than 0.26 eV above the valence-band top its energy is below zero, so it would form until it had pushed the Fermi level back.", "The chemical potentials rest on energies at 0 K in r²SCAN+rVV10, by our DFT code, of the elements, the host and any competing phases, each relaxed within its symmetry and searched for lower magnetic states in small cells. Those phases were picked from lists of known and predicted crystals by earlier calculations and learned potentials' estimates, so one may have been missed. Unmeasured cells that seem to be only the host with a little of the guest weren't counted."], "on HSE06": ["Our DFT code then relaxed the perfect cell and seven of the defect's structures in HSE06, on the same lattice but without dispersion forces. The perfect cell's atoms moved by up to 0.03 Å, which gained 0.14 eV, and the defect's structures were given the same moves beforehand. The valence-band top and the gap of 1.44 eV are HSE06's by our DFT code for the crystal's own cell, whose atoms were relaxed likewise, but on a k-mesh and with its symmetry kept. That widened the gap by 0.03 eV.", "At each structure's end our DFT code searched for a lower electronic state, with the net spin free. The atoms were held in that search, so it can miss a state that is lower only once they have moved. For the states that count it found none more than 0.03 eV lower.", "With r²SCAN+rVV10, VASP also relaxed the states that are stable or nearly so in a larger supercell, of 120 atoms whose images lie 16.7 Å apart, and corrected them likewise. That changed their energies by +0.24 eV at +4, +0.08 eV at +3, +0.04 eV at +2, −0.08 eV at +1, −0.10 eV at 0, 0.00 eV at −1 and +0.10 eV at −2. In that cell they and the perfect crystal were last relaxed with four k-points in place of one, which by itself changed their energies by up to 0.01 eV, except that a state with a trapped or a widely spread carrier kept one, and takes that change from a state without it. HSE06 wasn't run in that cell, and its energies at those charges are given the same changes. Any other charge takes the change of the nearest one that was repeated.", "As the Fermi level rises through the gap, the defect's charge goes from +4 to 0, then −2. (+4/0) lies 0.64 eV above the valence-band top and 0.81 eV below the conduction-band bottom. It takes more than one electron at once (negative U), and there the charge +3 lies 0.29 eV higher, +2 lies 0.04 eV higher and +1 lies 0.11 eV higher. (0/−2) lies 1.17 eV above the valence-band top and 0.27 eV below the conduction-band bottom. It takes more than one electron at once (negative U), and there the charge −1 lies 0.18 eV higher.", "Counting from the valence-band top, the study from r²SCAN+rVV10's energies, in HSE06's gap of 1.41 eV on r²SCAN's structure, has (+4/+2) at 0.59 eV; (+2/0) at 0.59 eV; (0/−2) at 1.11 eV.", "At a charge of −2, it has 5 Sb at 2.86 to 3.35 Å and 1 Se at 3.37 Å, where Se had 2 Sb at 2.66 Å and 1 Se at 3.49 Å, and lies 0.3 Å off the site. At a charge of 0, it has 1 Se at 2.78 Å and 3 Sb at 2.84 to 3.27 Å, where Se had 2 Sb at 2.66 Å, and lies 0.7 Å off the site. At a charge of +4, it has 3 Se at 2.66 to 2.78 Å, where Se had 2 Sb at 2.66 Å (of which 2 Sb are now 3.54 Å away), and lies 1.6 Å off the site.", "At a charge of +2 it can rearrange, but the best such structure that was found misses being stable by 0.04 eV where it comes nearest: it has 2 Se at 2.62 to 2.83 Å and 1 Sb at 2.88 Å, where Se had 2 Sb at 2.66 Å (of which 1 Sb is now 3.65 Å away), and lies 1.6 Å off the site, and one Sb atom has moved 1.8 Å away from the defect's site.", "The defect's own relaxation in HSE06 gained 0.04 eV at +4, 0.06 eV at +3, 0.05 eV at +2, 0.03 eV at +1, 0.06 eV at 0, 0.01 eV at −1 and 0.04 eV at −2.", "The following capture's numbers are only for information, and aren't settled, since one of its two states isn't counted as stable. At a charge of +1 the defect can capture an electron from the conduction-band bottom, which frees 0.92 eV. The atoms then move, by 6.8 amu^½ Å in mass-weighted distance, and give 0.23 eV to phonons, so the emission peaks at 0.69 eV. Of that relaxation, 0.08 eV is the correction for the cell's size, mostly for the ions' polarisation beyond it. The motion and its forces are only those within the cell. By the forces that set off that motion, the phonons' mean energy is 15 meV, and so the Huang–Rhys factor is 16. That makes the band 0.14 eV wide at half its height in the cold, and 0.26 eV at 300 K. The two states' parabolas cross 0.51 eV up, which is the classical barrier to capture without light. Any error in HSE06's gap passes into these energies. This capture is at the level (+1/0), 0.53 eV above the valence-band top and 0.92 eV below the conduction-band bottom. That isn't among the levels above, since the state at a charge of +1 misses being stable by 0.11 eV where it comes nearest. In that state, with one unpaired electron and 41% of the atoms' spin on one Sn and one Sb, it has 1 Se at 2.68 Å and 2 Sb at 2.85 to 3.00 Å, where Se had 2 Sb at 2.66 Å, and lies 0.9 Å off the site, and one Sb atom has moved 1.0 Å off its site.", "At a charge of +4 at least one starting structure didn't settle, or moved atoms too far out for this cell, and is left out. That near the conduction-band bottom, and at so high a charge, (0/−2) may not lie in the gap at all, given the error of the correction for the cell's size. No sure result came of the search for a distortion that traps a hole at a charge of −2, so a lower state at a charge of −1 may have been missed."], "on DD-RSH-CAM": ["Our DFT code then relaxed the perfect cell and seven of the defect's structures in DD-RSH-CAM, on the same lattice but without dispersion forces. The perfect cell's atoms moved by up to 0.03 Å, which gained 0.07 eV, and the defect's structures were given the same moves beforehand. The valence-band top and the gap of 1.37 eV are DD-RSH-CAM's by our DFT code for the crystal's own cell, whose atoms were relaxed likewise, but on a k-mesh and with its symmetry kept. That widened the gap by 0.02 eV. DD-RSH-CAM's share of exact exchange falls from 100% at short range to 7% at long range, which is the inverse of the crystal's electronic permittivity, and is half way between at 0.4 Å.", "At each structure's end our DFT code searched for a lower electronic state, with the net spin free. The atoms were held in that search, so it can miss a state that is lower only once they have moved. For the states that count it found none more than 0.03 eV lower.", "With r²SCAN+rVV10, VASP also relaxed the states that are stable or nearly so in a larger supercell, of 120 atoms whose images lie 16.7 Å apart, and corrected them likewise. That changed their energies by +0.24 eV at +4, +0.08 eV at +3, +0.04 eV at +2, −0.08 eV at +1, −0.10 eV at 0, 0.00 eV at −1 and +0.10 eV at −2. In that cell they and the perfect crystal were last relaxed with four k-points in place of one, which by itself changed their energies by up to 0.01 eV, except that a state with a trapped or a widely spread carrier kept one, and takes that change from a state without it. DD-RSH-CAM wasn't run in that cell, and its energies at those charges are given the same changes. Any other charge takes the change of the nearest one that was repeated.", "As the Fermi level rises through the gap, the defect's charge goes from +4 to 0, then −2. (+4/0) lies 0.59 eV above the valence-band top and 0.78 eV below the conduction-band bottom. It takes more than one electron at once (negative U), and there the charge +3 lies 0.23 eV higher, +2 lies 0.00 eV higher and +1 lies 0.09 eV higher. (0/−2) lies 1.13 eV above the valence-band top and 0.24 eV below the conduction-band bottom. It takes more than one electron at once (negative U), and there the charge −1 lies 0.15 eV higher.", "Counting from the valence-band top, the study from r²SCAN+rVV10's energies, in HSE06's gap of 1.4 eV, has (+4/+2) at 0.59 eV; (+2/0) at 0.59 eV; (0/−2) at 1.11 eV. That puts (+4/+2) 0.83 eV, (+2/0) 0.82 eV and (0/−2) 0.30 eV below HSE06's conduction-band bottom.", "At a charge of −2, it has 5 Sb at 2.88 to 3.34 Å and 1 Se at 3.36 Å, where Se had 2 Sb at 2.67 Å and 1 Se at 3.48 Å, and lies 0.3 Å off the site. At a charge of 0, it has 2 Se at 2.81 to 3.40 Å and 3 Sb at 2.86 to 3.27 Å, where Se had 2 Sb at 2.67 Å, and lies 0.7 Å off the site. At a charge of +4, it has 3 Se at 2.68 to 2.79 Å, where Se had 2 Sb at 2.67 Å (of which 2 Sb are now 3.53 Å away), and lies 1.6 Å off the site.", "At a charge of +2 it can rearrange, but the best such structure that was found misses being stable by 0.00 eV where it comes nearest: it has 2 Se at 2.63 to 2.84 Å and 1 Sb at 2.90 Å, where Se had 2 Sb at 2.67 Å (of which 1 Sb is now 3.63 Å away), and lies 1.6 Å off the site, and one Sb atom has moved 1.8 Å away from the defect's site.", "The defect's own relaxation in DD-RSH-CAM gained 0.03 eV at +4, 0.03 eV at +3, 0.03 eV at +2, 0.02 eV at +1, 0.03 eV at 0, 0.01 eV at −1 and 0.02 eV at −2.", "The following capture's numbers are only for information, and aren't settled, since one of its two states isn't counted as stable. At a charge of +3 the defect can capture a hole from the valence-band top, which frees 0.83 eV. The atoms then move, by 4.5 amu^½ Å in mass-weighted distance, and give 0.41 eV to phonons, so the emission peaks at 0.42 eV. Of that relaxation, 0.13 eV is the correction for the cell's size, mostly for the ions' polarisation beyond it. The motion and its forces are only those within the cell. By the forces that set off that motion, the phonons' mean energy is 14 meV, and so the Huang–Rhys factor is 29. That makes the band 0.18 eV wide at half its height in the cold, and 0.35 eV at 300 K. The two states' parabolas cross 0.10 eV up, which is the classical barrier to capture without light. Any error in DD-RSH-CAM's gap passes into these energies. This capture is at the level (+4/+3), 0.83 eV above the valence-band top and 0.54 eV below the conduction-band bottom. That isn't among the levels above, since the state at a charge of +3 misses being stable by 0.23 eV where it comes nearest. In that state, with one unpaired electron and 53% of the atoms' spin on one Sn, two Sb and one Se, it has 3 Se at 2.74 to 2.85 Å and 1 Sb at 3.28 Å, where Se had 2 Sb at 2.67 Å (of which 1 Sb is now 3.41 Å away), and lies 1.4 Å off the site.", "At a charge of +4 at least one starting structure didn't settle, or moved atoms too far out for this cell, and is left out. That near the conduction-band bottom, and at so high a charge, (0/−2) may not lie in the gap at all, given the error of the correction for the cell's size. No sure result came of the search for a distortion that traps a hole at a charge of −2, so a lower state at a charge of −1 may have been missed."]}, "run_times": ["HSE06 single point, with a search for lower states, in our DFT code, 2 runs (60 atoms): 186 to 223 s each on 8 vCPUs (AMD EPYC, Intel Xeon).", "HSE06 relaxation, with a search for lower states, in our DFT code, 8 runs (60 atoms): 258 to 1,255 s each on 8 vCPUs (AMD EPYC, Intel Xeon).", "HSE06 band edges of the host in our DFT code (20 atoms): 21 s on 16 vCPUs (AMD EPYC).", "HSE06 relaxation of the host's own cell in our DFT code (20 atoms): 90 s on 8 vCPUs (AMD EPYC).", "HSE06 band edges of the host in our DFT code (20 atoms): 42 s on 8 vCPUs (Intel Xeon).", "DD-RSH-CAM single point, with a search for lower states, in our DFT code, 2 runs (60 atoms): 204 to 271 s each on 8 vCPUs (AMD EPYC, Intel Xeon).", "DD-RSH-CAM relaxation, with a search for lower states, in our DFT code, 8 runs (60 atoms): 269 to 3,387 s each on 8 vCPUs (AMD EPYC, Intel Xeon).", "DD-RSH-CAM band edges of the host in our DFT code (20 atoms): 33 s on 16 vCPUs (AMD EPYC).", "DD-RSH-CAM relaxation of the host's own cell in our DFT code (20 atoms): 147 s on 8 vCPUs (AMD EPYC).", "DD-RSH-CAM band edges of the host in our DFT code (20 atoms): 92 s on 8 vCPUs (AMD EPYC).", "HSE06 single point of a reference in our DFT code, 2 runs (2 to 3 atoms): 12 to 17 s each on 8 vCPUs (AMD EPYC).", "r²SCAN+rVV10 single point, with a search for lower states, in our DFT code, 5 runs (60 atoms): 60 to 104 s each on 8 vCPUs (AMD EPYC, Intel Xeon).", "r²SCAN+rVV10 single point of a reference in our DFT code, 2 runs (2 to 3 atoms): 3 to 5 s each on 8 vCPUs (AMD EPYC, Intel Xeon).", "G₀W₀ of the host in our DFT code (20 atoms): 87 s on 16 vCPUs (Intel Xeon).", "G₀W₀ of a doped supercell in our DFT code, 2 runs (60 atoms): 104 to 114 s each on 16 vCPUs (AMD EPYC)."]}